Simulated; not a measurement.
{"formula": "NaCuO", "space_group": "I4/mmm", "property": "infrared spectrum", "method": {"name": "r²SCAN, from the harmonic vibrations at Γ and the Born charges", "program": "our DFT code", "known_error": "In our tests of r²SCAN on 200 measured infrared and Raman lines of 41 crystals, half of the frequencies were within 1.6% and nine in ten within 7%, soft ones worst, but no intensity was compared with a measurement."}, "notes": ["Only a few kinds of bond are examined in naming a mode's motion, so it may also stretch others.", "The lines are at their harmonic, transverse frequencies. Stability away from Γ wasn't calculated. Intensities are areas, averaged over directions and for a mole of the formula as it's written. A relative one has the largest as 100, and is null where symmetry forbids the line. Brackets give the direction of the field that is absorbed. Only the main shares of the kinetic energy are given.", "The remaining notes are on the crystal's structure and ground state.", "r²SCAN puts Cu's and Ag's filled d levels too high, so such a compound's gap is typically 0.8 to 1.5 eV too narrow, and can close."], "values": {"infrared_active_lines": 7, "strongest_line_cm-1": 605, "its_intensity_km_per_mol": 383, "total_intensity_km_per_mol": 616, "highest_polar_longitudinal_frequency_cm-1": 645, "lines": [{"frequency_cm-1": 75, "symmetry": "Eg", "relative_intensity": null, "raman_active": true, "kinetic_energy": "Cu 78%", "motion": "turns Cu₄O₄ groups"}, {"frequency_cm-1": 93, "symmetry": "B2g", "relative_intensity": null, "raman_active": true, "kinetic_energy": "Cu 97%", "motion": "bends Cu₄O₄ groups"}, {"frequency_cm-1": 97, "symmetry": "A2g", "relative_intensity": null, "raman_active": false, "kinetic_energy": "Cu 56%, O 27%, Na 17%", "motion": "turns Cu₄O₄ groups"}, {"frequency_cm-1": 118, "symmetry": "B1g", "relative_intensity": null, "raman_active": true, "kinetic_energy": "Cu 42%, Na 37%, O 21%", "motion": "bends Cu₄O₄ groups"}, {"frequency_cm-1": 131, "symmetry": "B1u", "relative_intensity": null, "raman_active": false, "kinetic_energy": "Cu 100%", "motion": "bends Cu₄O₄ groups"}, {"frequency_cm-1": 153, "symmetry": "Eu (⊥ c)", "relative_intensity": 8, "raman_active": false, "kinetic_energy": "Na 57%, Cu 43%"}, {"frequency_cm-1": 158, "symmetry": "A1g", "relative_intensity": null, "raman_active": true, "kinetic_energy": "Cu 100%", "motion": "bends Cu₄O₄ groups"}, {"frequency_cm-1": 176, "symmetry": "A2g", "relative_intensity": null, "raman_active": false, "kinetic_energy": "Na 83%"}, {"frequency_cm-1": 185, "symmetry": "Eu (⊥ c)", "relative_intensity": 0, "raman_active": false, "kinetic_energy": "Na 62%, Cu 34%"}, {"frequency_cm-1": 187, "symmetry": "A2u (∥ c)", "relative_intensity": 6, "raman_active": false, "kinetic_energy": "Na 56%, Cu 35%"}, {"frequency_cm-1": 190, "symmetry": "Eg", "relative_intensity": null, "raman_active": true, "kinetic_energy": "Na 57%, O 21%, Cu 21%"}, {"frequency_cm-1": 208, "symmetry": "B1g", "relative_intensity": null, "raman_active": true, "kinetic_energy": "Na 62%, Cu 26%"}, {"frequency_cm-1": 211, "symmetry": "B2g", "relative_intensity": null, "raman_active": true, "kinetic_energy": "Na 97%"}, {"frequency_cm-1": 213, "symmetry": "B2u", "relative_intensity": null, "raman_active": false, "kinetic_energy": "O 50%, Na 50%"}, {"frequency_cm-1": 222, "symmetry": "Eu (⊥ c)", "relative_intensity": 23, "raman_active": false, "kinetic_energy": "Na 58%, Cu 33%"}, {"frequency_cm-1": 232, "symmetry": "A1g", "relative_intensity": null, "raman_active": true, "kinetic_energy": "Na 100%"}, {"frequency_cm-1": 315, "symmetry": "B2u", "relative_intensity": null, "raman_active": false, "kinetic_energy": "Na 50%, O 50%"}, {"frequency_cm-1": 327, "symmetry": "Eg", "relative_intensity": null, "raman_active": true, "kinetic_energy": "O 68%, Na 31%"}, {"frequency_cm-1": 345, "symmetry": "A2u (∥ c)", "relative_intensity": 18, "raman_active": false, "kinetic_energy": "O 76%, Na 21%", "motion": "bends Cu₄O₄ groups"}, {"frequency_cm-1": 537, "symmetry": "Eu (⊥ c)", "relative_intensity": 6, "raman_active": false, "kinetic_energy": "O 99%", "motion": "stretches Cu–O"}, {"frequency_cm-1": 555, "symmetry": "B2g", "relative_intensity": null, "raman_active": true, "kinetic_energy": "O 100%", "motion": "stretches Cu–O"}, {"frequency_cm-1": 569, "symmetry": "A2g", "relative_intensity": null, "raman_active": false, "kinetic_energy": "O 70%, Cu 30%", "motion": "stretches Cu–O antisymmetrically"}, {"frequency_cm-1": 595, "symmetry": "A1g", "relative_intensity": null, "raman_active": true, "kinetic_energy": "O 100%", "motion": "stretches Cu–O symmetrically"}, {"frequency_cm-1": 605, "symmetry": "B1g", "relative_intensity": null, "raman_active": true, "kinetic_energy": "O 68%, Cu 32%", "motion": "stretches Cu–O"}, {"frequency_cm-1": 605, "symmetry": "Eu (⊥ c)", "relative_intensity": 100, "raman_active": false, "kinetic_energy": "O 72%, Cu 28%", "motion": "stretches Cu–O"}]}, "structure": {"cell": {"a": 8.748, "c": 4.665}, "sites": [["Na", "8i", 0.3268, 0, 0], ["Cu", "8h", 0.3511, 0.3511, 0], ["O", "8j", 0.2052, 0.5, 0]], "relaxed_in": "r²SCAN", "starting_structure": "a measured one from the Crystallography Open Database"}, "ground_state": {"method": "r²SCAN", "program": "our DFT code", "energy_above_hull_meV_per_atom": 0, "magnetic_order": "none"}, "repeats": [{"of": "the infrared spectrum", "report": ["Where the record gives no value, any figure that this repeat has for it isn't a value either.", "The force constants were calculated again, by displacements in VASP with r²SCAN, on the first calculation's structure, with no atom relaxed again. The highest mode lies at 614 cm⁻¹. The line at 605 cm⁻¹ moves to 613. The strengths rest on Born charges from finite fields in VASP with r²SCAN. The strongest line, at 613 cm⁻¹ and of symmetry Eu, has 382 km/mol for each formula unit. All the infrared modes together have 612, or 13.71 km/mol for each Å³. The strongest has 62% of the whole spectrum's strength."]}], "notes_on_the_results": {"notes": ["By symmetry, the optical modes are 3A1g + 3B1g + 3B2g + 3Eg, seen in Raman spectra alone; 2A2u + 5Eu, seen in infrared spectra alone; and 3A2g + B1u + 2B2u, seen in neither.", "The Born charges, as means over directions and each element's atoms, are 1.10 for Na, 0.33 for Cu and −1.43 for O. A line's dipole needn't follow from the mean Born charges, since their principal values run from −0.40 to 1.57 for Cu and from −1.97 to −0.75 for O."]}, "run_times": {"this_property": ["Our DFT code, r²SCAN DFPT Γ-point phonons, permittivity and Born charges with their ground state (12 atoms, 81 k-points, further k-points of its own for the field's response): 28 s on 16 vCPUs (AMD EPYC)."]}}